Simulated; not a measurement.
{"formula": "C14H24F4N4Ti", "space_group": "P-1", "property": "effective masses", "method": {"name": "r²SCAN+rVV10 without spin–orbit coupling or phonons, as the bare bands' conductivity masses, averaged over each edge's carriers at 300 K", "program": "The DFT code and BoltzTraP2 26.3.1"}, "notes": ["A carrier's mass is the harmonic mean over directions.", "The distance to the next band is the least at one k-point, among the states within 0.1 eV of the edge.", "A density-of-states mass gives the effective density of states at 300 K, and can lie under the conductivity mass where a band isn't parabolic.", "Values are capped at 50 mₑ. A heavier mass is only rough, and the interpolation's noise can make it far too light.", "Coordinates of k are in the reciprocal axes of the conventional cell.", "The remaining notes are on the crystal's structure and ground state.", "In a crystal of molecules, the gap in r²SCAN+rVV10 was typically 35 to 45% narrower than by G₀W₀ in our tests."], "values": {"electron_mass_mₑ": "over 50", "electron_masses_by_direction_mₑ": {"along a": 18, "at 13° from the normal to the ac plane": "over 50", "at 16° from c": "over 50"}, "electron_density_of_states_mass_mₑ": 22, "effective_density_of_conduction_states_at_300_K_per_cm3": 2.6e+21, "conduction_bottom_at": "zone-boundary point k = (0.5, −0.5, 0.5)", "distance_to_the_next_conduction_band_eV": 0.05, "hole_mass_mₑ": 7.2, "hole_masses_by_direction_mₑ": {"at 10° from c": 2.9, "at 21° from [011]": 14, "at 3° from the normal to the bc plane": "over 50"}, "hole_density_of_states_mass_mₑ": 10, "effective_density_of_valence_states_at_300_K_per_cm3": 7.9e+20, "valence_top_at": "zone-boundary point k = (0, 0, 0.5)", "distance_to_the_next_valence_band_eV": 0.15}, "structure": {"cell": {"a": 7.898, "b": 8.205, "c": 7.924, "alpha": 115.83, "beta": 98.64, "gamma": 113.68}, "sites": [["N", "2i", 0.353, 0.4898, 0.1859], ["N", "2i", 0.486, 0.3324, 0.2505], ["H", "2i", 0.0478, 0.2686, 0.6114], ["H", "2i", 0.059, 0.4013, 0.0548], ["H", "2i", 0.1167, 0.5323, 0.6892], ["H", "2i", 0.0915, 0.3531, 0.4444], ["H", "2i", 0.1878, 0.0854, 0.6548], ["H", "2i", 0.2222, 0.6759, 0.2504], ["H", "2i", 0.2359, 0.5763, 0.0077], ["H", "2i", 0.372, 0.0454, 0.2299], ["H", "2i", 0.4103, 0.1642, 0.8356], ["H", "2i", 0.3758, 0.0516, 0.576], ["H", "2i", 0.4054, 0.8736, 0.8212], ["H", "2i", 0.3886, 0.7451, 0.568], ["Ti", "1a", 0, 0, 0], ["C", "2i", 0.1418, 0.4036, 0.6042], ["C", "2i", 0.2089, 0.5389, 0.1209], ["C", "2i", 0.305, 0.3051, 0.172], ["C", "2i", 0.3493, 0.1572, 0.6976], ["C", "2i", 0.3555, 0.4717, 0.6907], ["C", "2i", 0.4408, 0.3707, 0.7313], ["C", "2i", 0.517, 0.1791, 0.2731], ["F", "2i", 0.049, 0.9573, 0.2084], ["F", "2i", 0.1222, 0.8555, 0.882]], "relaxed_in": "r²SCAN+rVV10", "starting_structure": "a measured one from the Crystallography Open Database"}, "ground_state": {"method": "r²SCAN+rVV10", "program": "dft", "energy_above_hull_meV_per_atom": 143, "magnetic_order": "none"}, "notes_on_the_results": {"notes": ["The conduction band comes within 0.02 eV of its bottom at the zone-boundary point k = (0.5, 0, −0.5) too.", "Electrons, whose edge lies at the zone-boundary point k = (0.5, −0.5, 0.5): 18.4 mₑ along a, 280 at 13° from the normal to the ac plane and 890 at 16° from c, with a harmonic mean of 51. Their band comes within 0.02 eV of that edge at the zone-boundary point k = (0.5, 0, −0.5), where the gap counts as direct. Their density-of-states mass, with all bands and valleys, is 22.0 mₑ. At the edge's own wavevector, the next band lies 0.11 eV higher. Among the states within 0.1 eV of the edge, that vertical distance falls to about 0.05 eV.", "The valence band comes within 0.02 eV of its top at the zone-boundary point k = (0.5, 0, −0.5) too.", "Holes, whose edge lies at the zone-boundary point k = (0, 0, 0.5): 2.92 mₑ at 10° from c, 14.2 at 21° from [011] and 190 at 3° from the normal to the bc plane, with a harmonic mean of 7.18. Their band comes within 0.02 eV of that edge at the zone-boundary point k = (0.5, 0, −0.5), where the gap counts as direct. Their density-of-states mass, with all bands and valleys, is 10.0 mₑ. At the edge's own wavevector, the next band lies 0.37 eV lower. Among the states within 0.1 eV of the edge, that vertical distance falls to about 0.15 eV.", "The remaining notes are on the crystal's structure and ground state.", "Its volume ends 7% smaller than in the measured structure from which it began. The calculation leaves out thermal and zero-point expansion."], "on_the_method": {"known_error": "We have no test on crystals of molecules or on bands as narrow as its electrons' and holes', whose masses depend strongly on the functional, and whose real carriers often hop as small polarons."}}, "run_times": {"this_property": ["r²SCAN+rVV10 single point with band energies, 5 runs (47 atoms, 3×3×3 k-mesh): from 6 s (bands at 2 k-points) to 28 s (bands at 320 k-points) on 16 vCPUs (AMD EPYC), summing to 93 s.", "BoltzTraP2, band interpolation and Boltzmann transport (47 atoms, 4 bands, 345 irreducible k-points): 3 s on 4 vCPUs (AMD EPYC).", "Together these used 25 vCPU-minutes."]}}